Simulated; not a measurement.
{"formula": "BaPdSn2", "space_group": "Cmcm", "property": "Bader charges", "method": {"name": "r²SCAN, with Bader's analysis of the density", "program": "our DFT code", "known_error": "In our tests on over 100 crystals, our DFT code's and VASP's mean charges of an element differed by 0.01 e in the median, and by about 0.3 e at most, in perchlorates, where our DFT code's match a calculation with all the electrons."}, "notes": ["Sites are numbered by element in the order of the structure's list, and are given only where an element's atoms differ by 0.05 e or more.", "A Bader charge is not an oxidation state: in a salt it's usually smaller, and in an alloy it also counts how the atoms share the space.", "Our own script averages the atoms' charges, and gives any maximum of the density on a bond between two like atoms of a non-metal or metalloid to those atoms.", "Electrons between the atoms, as in an electride, count as an atom's unless the density has a maximum there.", "The values leave out spin–orbit coupling."], "structure": {"cell": {"a": 4.857, "b": 19.615, "c": 4.716}, "sites": [["Ba", "4c", 0, 0.1092, 0.25], ["Pd", "4c", 0, 0.3193, 0.25], ["Sn", "4c", 0, 0.457, 0.25], ["Sn", "4c", 0, 0.7496, 0.25]], "relaxed_in": "r²SCAN", "starting_structure": "a calculated one from the Open Quantum Materials Database"}, "values": {"mean_charges_e": {"Ba": 1.26, "Pd": -0.89, "Sn": -0.19}, "charges_of_unlike_sites_e": {"Sn1": -0.53, "Sn2": 0.16}, "mean_basin_volumes_Å3": {"Ba": 27.8, "Pd": 24.5, "Sn": 30.0}}, "ground_state": {"method": "r²SCAN", "program": "our DFT code", "energy_above_hull_meV_per_atom": 0, "magnetic_order": "none"}, "run_times": {"this_property": ["Our DFT code, r²SCAN single point with Bader charges (8 atoms, 384 k-points): 37 s on 4 vCPUs (AMD EPYC)."]}}